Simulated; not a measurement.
{"material": "amorphous Ge₄₇Te₅₃ oxide", "family": "optical oxide films and glasses", "design": {"base": "Te", "second": "Ge", "second_percent": 47, "third": null, "third_percent": 0, "fourth": null, "fourth_percent": 0}, "nominal_atomic_percent": {"Ge": 15.67, "O": 66.67, "Te": 17.67}, "method": "One cell of this glass, which learned potentials quenched from the melt and DFT then relaxed. One cell's values scatter about the glass's. Springs kept the hot anions from pairing. So fast a quench leaves more disorder than a real glass has, and the composition may really crystallise or unmix. VASP then calculated the cells in r²SCAN+rVV10 at one k-point, without spin. A cell counts as relaxed if no force is over 0.15 eV/Å. A learned potential proposes how the ions follow a strain or a field, and directions in which it slides are pinned. That can leave one cell's modulus a fifth too high. The moduli are Voigt's averages, an upper bound. Neighbours are counted within 1.32 times the cation's usual distance to its three nearest anions, and their means are over the cations. The mean bond length averages each kind of bond's median. The formation energy is from the elements' crystals and molecules, whose runs had their own cutoff and k-meshes, with no correction. The electrons' responses are plain r²SCAN's. The spectrum is of independent electrons on a finer mesh, with the empty bands raised by HSE06's shift. Tauc's line is fitted where α is 30,000 to 200,000 per cm, and no gap is given where it ends well below the cells' lowest transitions. The index is at 633 nm, from ε∞ in a finite field, with that spectrum's dispersion.", "check_against_measurements": {"summary": "Against measurements on dense films and bulk glasses of oxides and oxynitrides, this method's mean error, and its root-mean-square error in a change, were: density 1% low and 5% (45 cases); Young's modulus 18% low and 21% (29 cases); index 1% high and 3% (34 cases); dielectric constant κ 3% low and 37% (76 cases); Tauc gap 13% low and 23% (31 cases, and 1 with no value). Over amorphous materials of all sorts, they were 1% high and 2% for 50 bond lengths, and 1% high and 13% for 53 coordination numbers. No formation energy or thermal conductivity was compared.", "properties": {"density": {"bar": "met", "least_change_taken_as_resolved": "12%"}, "Young's modulus": {"bar": "missed, with an error in a change of 21% (23% among films), against a bar of 11% and 64% for predicting no change", "least_change_taken_as_resolved": "26%"}, "refractive index": {"bar": "missed, with an error in a change of 4.1% among films, against a bar of 3.5% and 19% for predicting no change", "least_change_taken_as_resolved": "7%"}, "dielectric constant κ": {"bar": "missed, with an error in a change of 37% (45% among films), against a bar of 15% and 90% for predicting no change", "least_change_taken_as_resolved": "57%"}, "Tauc gap": {"bar": "missed, with an error in a change of 23%, against a bar of 9% and 39% for predicting no change", "least_change_taken_as_resolved": "26%"}, "mean bond length": {"bar": "missed, with an error in a change of 2.7% among films, against a bar of 2% and 22% for predicting no change", "least_change_taken_as_resolved": "4%"}, "mean coordination number": {"bar": "missed, with an error in a change of 13% (15% among films), against a bar of 10% and 69% for predicting no change", "least_change_taken_as_resolved": "17%"}}}, "atoms_in_the_cell": {"Ge": 16, "O": 68, "Te": 18}, "density_g_per_cm3": 4.878, "youngs_modulus_gpa": 49.099, "mean_coordination": 4.118, "mean_bond_length_angstrom": 1.857, "formation_energy_ev_per_atom": -1.369, "static_dielectric_constant": 11.138, "refractive_index": 1.946, "tauc_gap_ev": 3.883, "bulk_modulus_gpa": 33.146, "shear_modulus_gpa": 19.591, "electronic_dielectric_constant": 3.624, "hse06_gap_between_levels_at_gamma_ev": 4.054, "failures": [], "structure_from_the_learned_potential": {"cubic_cell_side_angstrom": 11.504, "positions_angstrom": {"Ge": [[10.726, 3.376, 8.528], [0.127, 6.472, 0.182], [2.108, 10.725, 5.624], [9.608, 11.07, 1.857], [10.439, 3.586, 0.019], [0.969, 0.47, 8.408], [7.196, 7.264, 0.86], [3.101, 7.661, 8.474], [0.683, 5.89, 7.697], [5.015, 4.062, 9.064], [6.964, 11.408, 8.156], [7.071, 2.363, 4.312], [6.134, 8.42, 7.627], [9.572, 2.656, 2.373], [7.238, 6.37, 9.53], [7.348, 10.362, 11.37]], "O": [[11.336, 8.92, 3.662], [6.375, 8.154, 2.386], [0.949, 11.144, 9.95], [1.497, 5.937, 1.206], [1.814, 9.012, 5.748], [6.615, 10.025, 7.142], [4.416, 8.227, 7.481], [8.918, 2.845, 0.75], [6.323, 3.292, 9.998], [6.787, 10.943, 9.828], [2.279, 1.725, 9.05], [3.686, 5.293, 2.437], [9.693, 3.259, 9.892], [2.035, 9.028, 8.744], [2.187, 0.021, 7.229], [3.591, 6.849, 9.947], [2.168, 7.047, 3.866], [3.947, 11.084, 5.624], [1.653, 9.243, 11.487], [5.379, 1.576, 4.836], [11.237, 10.525, 1.405], [7.879, 8.746, 0.139], [6.841, 8.072, 9.196], [2.332, 6.423, 7.52], [4.28, 4.218, 4.824], [8.669, 3.156, 3.754], [2.621, 1.986, 4.761], [6.219, 3.351, 2.981], [9.828, 3.765, 7.038], [11.384, 2.803, 4.767], [4.756, 1.299, 10.803], [11.069, 3.448, 1.839], [5.792, 5.627, 8.875], [9.424, 6.455, 5.705], [7.26, 0.858, 3.131], [8.61, 6.05, 8.425], [10.088, 0.996, 2.729], [0.579, 0.137, 5.092], [11.052, 7.213, 7.802], [7.085, 7.433, 6.538], [9.209, 10.405, 5.601], [0.792, 7.091, 10.212], [4.816, 3.53, 0.836], [3.985, 0.667, 1.95], [11.131, 10.832, 7.612], [3.431, 4.021, 9.882], [0.516, 5.141, 6.071], [8.735, 11.331, 0.366], [7.849, 6.122, 11.108], [4.576, 9.166, 10.769], [11.014, 7.879, 1.089], [5.953, 10.906, 0.817], [5.703, 1.014, 7.713], [11.378, 6.07, 3.591], [2.419, 10.704, 3.698], [4.83, 3.645, 7.39], [5.563, 6.761, 0.259], [6.267, 5.948, 4.14], [3.813, 9.632, 1.723], [0.485, 4.568, 8.779], [11.338, 1.803, 8.064], [7.866, 1.077, 5.49], [6.998, 3.657, 5.653], [8.214, 6.466, 2.15], [8.643, 0.37, 8.075], [8.717, 10.073, 2.98], [0.601, 3.042, 10.873], [10.39, 5.342, 11.467]], "Te": [[9.922, 0.433, 6.604], [0.816, 9.052, 1.889], [3.891, 7.614, 0.167], [5.661, 4.967, 5.872], [10.355, 4.478, 5.318], [0.54, 9.19, 9.927], [9.114, 7.478, 7.246], [6.116, 2.351, 0.142], [4.26, 10.793, 3.252], [1.05, 1.569, 3.889], [4.106, 10.948, 0.176], [1.639, 5.341, 3.026], [0.582, 7.694, 4.904], [7.47, 7.316, 3.704], [7.643, 10.937, 4.425], [2.445, 2.556, 10.703], [4.327, 3.523, 2.895], [4.281, 1.407, 6.391]]}}, "structure_relaxed_by_dft": {"cubic_cell_side_angstrom": 11.568, "positions_angstrom": {"Ge": [[10.797, 3.391, 8.571], [0.158, 6.515, 0.171], [2.108, 10.798, 5.633], [9.637, 11.151, 1.866], [10.496, 3.63, 0.022], [0.963, 0.486, 8.432], [7.228, 7.296, 0.878], [3.124, 7.7, 8.508], [0.673, 5.928, 7.75], [5.055, 4.079, 9.119], [6.987, 11.451, 8.189], [7.105, 2.353, 4.334], [6.169, 8.442, 7.661], [9.601, 2.695, 2.376], [7.274, 6.413, 9.595], [7.377, 10.414, 11.422]], "O": [[11.404, 8.949, 3.652], [6.434, 8.158, 2.437], [0.936, 11.187, 9.963], [1.518, 5.993, 1.228], [1.782, 9.081, 5.764], [6.638, 10.058, 7.178], [4.443, 8.243, 7.495], [8.949, 2.903, 0.747], [6.343, 3.32, 10.102], [6.814, 10.998, 9.875], [2.26, 1.735, 9.115], [3.71, 5.319, 2.484], [9.779, 3.26, 9.953], [2.074, 9.084, 8.797], [2.176, 0.026, 7.248], [3.652, 6.9, 9.981], [2.184, 7.099, 3.88], [3.959, 11.153, 5.666], [1.624, 9.315, 11.535], [5.403, 1.569, 4.866], [11.258, 10.576, 1.402], [7.898, 8.792, 0.159], [6.869, 8.116, 9.245], [2.32, 6.478, 7.555], [4.347, 4.234, 4.853], [8.71, 3.156, 3.786], [2.62, 1.971, 4.824], [6.238, 3.347, 2.999], [9.888, 3.802, 7.085], [11.463, 2.834, 4.839], [4.816, 1.316, 10.926], [11.105, 3.496, 1.847], [5.838, 5.649, 8.929], [9.471, 6.441, 5.782], [7.296, 0.847, 3.156], [8.661, 6.106, 8.497], [10.138, 1.027, 2.712], [0.575, 0.153, 5.085], [11.097, 7.25, 7.845], [7.141, 7.452, 6.58], [9.263, 10.477, 5.617], [0.839, 7.134, 10.262], [4.837, 3.565, 0.872], [4.046, 0.643, 1.991], [11.175, 10.911, 7.63], [3.453, 4.022, 9.92], [0.503, 5.179, 6.115], [8.757, 11.397, 0.369], [7.878, 6.16, 11.182], [4.583, 9.23, 10.838], [11.087, 7.927, 1.072], [5.982, 10.943, 0.82], [5.713, 0.991, 7.749], [11.475, 6.114, 3.624], [2.449, 10.748, 3.716], [4.894, 3.661, 7.436], [5.581, 6.832, 0.259], [6.334, 5.946, 4.166], [3.836, 9.691, 1.714], [0.503, 4.583, 8.82], [11.404, 1.827, 8.07], [7.894, 1.06, 5.515], [7.036, 3.654, 5.676], [8.254, 6.473, 2.159], [8.68, 0.332, 8.099], [8.766, 10.151, 3.005], [0.636, 3.113, 10.961], [10.47, 5.392, 11.5]], "Te": [[9.952, 0.418, 6.634], [0.79, 9.123, 1.862], [3.918, 7.67, 0.134], [5.715, 4.959, 5.919], [10.422, 4.507, 5.374], [0.566, 9.245, 9.948], [9.159, 7.502, 7.293], [6.145, 2.399, 0.182], [4.275, 10.805, 3.257], [1.047, 1.62, 3.943], [4.151, 11.027, 0.195], [1.659, 5.397, 3.045], [0.594, 7.748, 4.895], [7.535, 7.298, 3.722], [7.686, 10.995, 4.445], [2.445, 2.58, 10.747], [4.354, 3.554, 2.917], [4.306, 1.392, 6.407]]}}, "run_times": ["melt and quench on the learned potential PET-MAD-S 1.6 (with VASP's single points, to correct its pressure), 6 runs (102 atoms): 8,258 to 15,627 s each on 4 vCPUs (AMD EPYC).", "r²SCAN+rVV10 relaxation in VASP, 6 runs (102 atoms): 640 to 2,807 s each on 16 vCPUs (AMD EPYC, Intel Xeon).", "r²SCAN response to a field in VASP, 4 runs (102 atoms): 1,119 to 2,877 s each on 16 vCPUs (AMD EPYC, Intel Xeon).", "r²SCAN+rVV10 force constants in VASP, 4 runs (102 atoms): 1,050 to 1,765 s each on 16 vCPUs (AMD EPYC).", "r²SCAN+rVV10 elastic constants in VASP, 6 runs (102 atoms): 1,983 to 2,851 s each on 16 vCPUs (AMD EPYC).", "HSE06 levels in VASP, 4 runs (102 atoms): 351 to 477 s each on 16 vCPUs (AMD EPYC).", "r²SCAN optical spectrum in VASP, 4 runs (102 atoms): 703 to 1,427 s each on 16 vCPUs (AMD EPYC, Intel Xeon)."]}